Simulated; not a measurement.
{"formula": "Mg11Co2", "space_group": "I-43m", "property": "altermagnetism and spin splitting", "method": {"name": "r²SCAN", "program": "The DFT code and BoltzTraP2 26.3.1", "known_error": "Its classing of a given order agreed with a second analysis for all 137 antiferromagnets in our tests, and r²SCAN overstated the largest splitting by 40% in the one metal that we set against photoemission (Yang et al., arXiv:2405.12575)."}, "notes": ["The remaining notes are on the crystal's structure and ground state.", "r²SCAN puts the magnetic metals Cr, Fe and Co too low in energy beside many of their compounds, so one that has been made can seem unstable, most of all where that element is among its competing phases.", "r²SCAN can give a metal moments that are too large, or that the real one lacks, and can choose the wrong order."], "caution": "The crystal's structure or ground state is in some doubt; see the notes after the results.", "structure": {"cell": {"a": 10.076}, "sites": [["Mg", "8c", 0.1011, 0.1011, 0.1011], ["Mg", "12e", 0.3508, 0, 0], ["Mg", "24g", 0.1965, 0.1965, 0.5564], ["Co", "8c", 0.3357, 0.3357, 0.3357]], "relaxed_in": "r²SCAN", "starting_structure": "a guess, made by putting other elements into another crystal's structure, and relaxing or resizing it with learned potentials"}, "values": {"is_altermagnet": true, "largest_spin_moment_within_a_sphere_μB": 1.63, "wave_type": "d", "mean_splitting_in_the_top_1_eV_of_filled_states_eV": 0.08, "mean_splitting_in_the_bottom_1_eV_of_empty_states_eV": 0.065, "largest_splitting_in_those_filled_states_eV": 0.556, "largest_spin_polarisation_of_a_current_percent": 43, "is_clearly_below_other_sorts_of_order": null, "best_other_order_less_best_altermagnet_meV_per_magnetic_atom": 12}, "ground_state": {"method": "r²SCAN", "program": "dft", "energy_above_hull_meV_per_atom": 90, "magnetic_order": "antiferromagnetic"}, "notes_on_the_results": {"notes": ["In the calculated order, spins are opposed in 2/3 of the Co–Co pairs at 4.68 Å and in 2/3 at 5.60 Å. The real crystal's pattern can be another.", "It is an altermagnet, of d-wave type. No translation or inversion takes one spin's atoms to the other's, but a fourfold rotoinversion does. So the two spins' bands are split, with a sign that changes across two surfaces through Γ. Of the orders that were searched, the best that isn't an altermagnet lies 12 meV per Co higher. An order that alternates from cell to cell is no altermagnet. For each of the 3 distinct ways to double the cell, the one that is most like this order was also run, with no atom moved from this order's own relaxed structure. The lowest of those, which alternates across the (110) planes, lies 14 meV per Co higher. The energy that is given for the best other order counts the lowest of the doubled cells too.", "The splittings leave out spin–orbit coupling, and are between each band and the same band of the other spin at its k-point. A mean splitting is over a mesh of 251 k-points that is skewed to keep off the planes where symmetry allows no splitting. The largest splitting found in the top 1 eV of the filled states is 0.56 eV, between −0.20 and +0.36 eV from the Fermi level, at a point near k = (0.38, 0.38, 0). Bands are paired in order of energy, which understates a splitting where they cross. By BoltzTraP2, at 300 K and with one relaxation time for both spins, a current is polarised by up to 43%, one way along [1 0 1] and the other way along [1 0 −1]. Here k is in the reciprocal axes of the conventional cell.", "The remaining notes are on the crystal's structure and ground state.", "In its magnetic order, a distortion strains the crystal by up to 0.2% and shifts atoms by up to 0.03 Å, which is averaged out in the structure that is given."]}, "run_times": {"this_property": ["r²SCAN single point with band energies (26 atoms, 192 k-points, bands at 125 k-points, spin-polarised): 4.9 min on 16 vCPUs (Intel Xeon).", "BoltzTraP2, band interpolation and Boltzmann transport for one spin (26 atoms, 13 bands, 95 irreducible k-points): 2 s on 16 vCPUs (AMD EPYC).", "r²SCAN single point, 4 runs (spin-polarised): from 2.1 min (26 atoms, 128 k-points) to 6.3 min (52 atoms, 64 k-points) on 16 vCPUs (Intel Xeon), summing to 17 min.", "Together these used 5.8 vCPU-hours."]}}